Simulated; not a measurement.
{"material": "amorphous Zn₇₅Sn₂₅ oxide", "family": "amorphous oxide semiconductors", "design": {"base": "Zn", "second": "Sn", "second_percent": 25, "third": null, "third_percent": 0, "fourth": null, "fourth_percent": 0}, "nominal_atomic_percent": {"O": 55.56, "Sn": 11.11, "Zn": 33.33}, "method": "One cell of this glass, which learned potentials quenched from the melt and DFT then relaxed. One cell's values scatter about the glass's. Springs kept the hot anions from pairing. So fast a quench leaves more disorder than a real glass has, and the composition may really crystallise or unmix. VASP then calculated the cells in r²SCAN+rVV10 at one k-point, without spin. A cell counts as relaxed if no force is over 0.15 eV/Å. A learned potential proposes how the ions follow a strain or a field, and directions in which it slides are pinned. That can leave one cell's modulus a fifth too high. The moduli are Voigt's averages, an upper bound. Neighbours are counted within 1.32 times the cation's usual distance to its three nearest anions, and their means are over the cations. The mean bond length averages each kind of bond's median. The formation energy is from the elements' crystals and molecules, whose runs had their own cutoff and k-meshes, with no correction. The electrons' responses are plain r²SCAN's. ε∞ is from our DFT code, by perturbation theory on a 3×3×3 mesh, with the cells as VASP had relaxed them. The ions' part of κ is VASP's, with Born charges from a finite field at one k-point. The spectrum is VASP's, of independent electrons on a 3×3×3 mesh, with the empty bands raised by HSE06's shift. Tauc's line is fitted where α is 30,000 to 200,000 per cm, and no gap is given where it ends well below the cells' lowest transitions. The index is at 633 nm, from our DFT code's ε∞, with that spectrum's dispersion.", "check_against_measurements": {"summary": "Against measurements on dense films and bulk glasses of oxides and oxynitrides, this method's mean error, and its root-mean-square error in a change, were: density 1% low and 5% (45 cases); Young's modulus 18% low and 21% (29 cases); index 1% high and 3% (34 cases); dielectric constant κ 3% low and 37% (76 cases); Tauc gap 13% low and 23% (31 cases, and 1 with no value). Over amorphous materials of all sorts, they were 1% high and 2% for 50 bond lengths, and 1% high and 13% for 53 coordination numbers. No formation energy or thermal conductivity was compared. Those cases had ε∞ from VASP's finite field at one k-point, so the index and κ with our DFT code's ε∞ haven't been compared with measurements.", "properties": {"density": {"bar": "met", "least_change_taken_as_resolved": "12%"}, "Young's modulus": {"bar": "missed, with an error in a change of 21% (23% among films), against a bar of 11% and 64% for predicting no change", "least_change_taken_as_resolved": "26%"}, "refractive index": {"bar": "missed, with an error in a change of 4.1% among films, against a bar of 3.5% and 19% for predicting no change", "least_change_taken_as_resolved": "7%"}, "dielectric constant κ": {"bar": "missed, with an error in a change of 37% (45% among films), against a bar of 15% and 90% for predicting no change", "least_change_taken_as_resolved": "57%"}, "mean bond length": {"bar": "missed, with an error in a change of 2.7% among films, against a bar of 2% and 22% for predicting no change", "least_change_taken_as_resolved": "4%"}, "mean coordination number": {"bar": "missed, with an error in a change of 13% (15% among films), against a bar of 10% and 69% for predicting no change", "least_change_taken_as_resolved": "17%"}}}, "atoms_in_the_cell": {"O": 55, "Sn": 11, "Zn": 33}, "density_g_per_cm3": 6.008, "youngs_modulus_gpa": 109.952, "mean_coordination": 4.705, "mean_bond_length_angstrom": 2.023, "formation_energy_ev_per_atom": -1.636, "static_dielectric_constant": 12.727, "refractive_index": 2.123, "bulk_modulus_gpa": 104.198, "shear_modulus_gpa": 41.519, "electronic_dielectric_constant": 4.259, "hse06_gap_between_levels_at_gamma_ev": 2.291, "failures": [], "structure_from_the_learned_potential": {"cubic_cell_side_angstrom": 10.65, "positions_angstrom": {"O": [[9.88, 4.877, 9.971], [5.445, 4.62, 6.067], [10.278, 10.496, 2.729], [8.799, 0.354, 8.117], [4.696, 10.382, 0.552], [2.123, 7.65, 6.407], [8.374, 1.74, 2.091], [0.277, 2.279, 4.324], [0.103, 7.337, 1.651], [9.707, 8.275, 7.849], [5.456, 1.375, 2.828], [6.03, 7.495, 0.748], [1.963, 1.575, 9.672], [2.81, 2.155, 6.795], [8.205, 2.864, 4.726], [0.237, 4.992, 4.243], [3.249, 6.892, 1.161], [4.616, 6.344, 9.025], [4.976, 7.256, 5.894], [4.022, 3.873, 1.016], [3.267, 3.683, 3.731], [5.06, 1.85, 5.467], [4.809, 3.261, 8.509], [6.732, 2.353, 10.439], [9.817, 2.127, 10.299], [4.803, 9.015, 3.462], [2.68, 4.907, 6.424], [7.754, 7.913, 2.986], [6.596, 8.683, 8.721], [1.51, 4.615, 1.75], [7.56, 6.181, 7.889], [10.339, 10.08, 10.14], [8.539, 7.59, 10.246], [7.89, 5.686, 5.277], [7.893, 3.232, 8.09], [2.496, 0.822, 4.473], [0.219, 2.479, 7.414], [6.944, 5.012, 10.566], [7.548, 8.658, 5.981], [1.868, 8.98, 3.899], [2.232, 1.73, 1.708], [8.786, 5.304, 2.312], [5.712, 0.357, 7.991], [10.095, 0.11, 5.44], [1.266, 7.489, 9.396], [2.205, 9.496, 1.249], [1.217, 10.544, 7.515], [2.724, 6.495, 3.945], [5.465, 5.537, 2.998], [7.654, 10.22, 0.255], [1.998, 4.473, 9.413], [10.168, 7.497, 4.969], [4.28, 9.774, 6.007], [10.451, 5.78, 7.111], [7.525, 0.244, 4.553]], "Sn": [[8.773, 7.073, 6.466], [1.183, 6.07, 5.565], [3.548, 5.312, 2.394], [9.223, 1.275, 3.845], [6.555, 6.787, 9.554], [8.576, 9.358, 9.222], [0.115, 1.047, 8.838], [1.124, 1.27, 5.911], [8.358, 3.523, 10.017], [3.464, 8.253, 4.93], [3.89, 3.456, 5.633]], "Zn": [[4.369, 0.29, 4.19], [4.437, 8.608, 1.446], [1.649, 0.15, 2.784], [4.171, 0.771, 6.976], [1.936, 3.243, 0.391], [6.561, 2.054, 4.301], [10.451, 5.409, 1.203], [0.788, 8.641, 0.254], [6.009, 6.044, 4.741], [7.276, 4.455, 6.807], [5.708, 10.185, 9.694], [2.794, 6.273, 9.895], [6.962, 5.895, 1.837], [0.007, 9.259, 4.341], [6.634, 1.128, 1.303], [4.275, 5.908, 7.207], [9.001, 4.473, 4.105], [3.942, 2.34, 2.299], [1.12, 8.626, 7.758], [9.478, 0.587, 0.97], [6.387, 2.071, 8.357], [1.244, 3.536, 3.335], [10.078, 6.677, 9.2], [6.782, 9.114, 4.099], [5.798, 8.872, 6.906], [2.88, 0.401, 0.282], [0.425, 4.265, 8.233], [1.851, 7.733, 2.39], [7.641, 8.558, 1.241], [9.468, 7.044, 3.128], [8.329, 10.489, 6.331], [2.951, 2.956, 8.608], [5.3, 3.854, 10.26]]}}, "structure_relaxed_by_dft": {"cubic_cell_side_angstrom": 10.628, "positions_angstrom": {"O": [[9.867, 4.867, 9.941], [5.442, 4.601, 6.04], [10.245, 10.458, 2.72], [8.775, 0.369, 8.108], [4.707, 10.408, 0.559], [2.116, 7.631, 6.396], [8.346, 1.748, 2.095], [0.258, 2.277, 4.311], [0.093, 7.34, 1.655], [9.686, 8.263, 7.836], [5.432, 1.375, 2.826], [6.008, 7.498, 0.744], [1.967, 1.586, 9.645], [2.798, 2.156, 6.78], [8.187, 2.85, 4.748], [0.251, 4.973, 4.224], [3.238, 6.873, 1.16], [4.598, 6.348, 9.004], [4.976, 7.237, 5.874], [4.002, 3.852, 1.0], [3.256, 3.672, 3.712], [5.054, 1.845, 5.464], [4.82, 3.266, 8.47], [6.721, 2.339, 10.412], [9.814, 2.13, 10.296], [4.791, 9.002, 3.457], [2.676, 4.895, 6.417], [7.727, 7.867, 2.988], [6.587, 8.667, 8.704], [1.509, 4.613, 1.735], [7.527, 6.162, 7.867], [10.328, 10.063, 10.115], [8.527, 7.572, 10.234], [7.89, 5.667, 5.256], [7.911, 3.23, 8.081], [2.485, 0.829, 4.46], [0.204, 2.476, 7.387], [6.932, 5.007, 10.548], [7.535, 8.64, 5.967], [1.86, 8.964, 3.896], [2.18, 1.741, 1.71], [8.774, 5.267, 2.298], [5.714, 0.352, 7.963], [10.066, 0.113, 5.435], [1.272, 7.479, 9.38], [2.237, 9.475, 1.245], [1.219, 10.53, 7.5], [2.727, 6.478, 3.939], [5.456, 5.503, 2.987], [7.65, 10.198, 0.265], [1.986, 4.47, 9.381], [10.145, 7.475, 4.962], [4.25, 9.752, 6.012], [10.42, 5.77, 7.092], [7.491, 0.241, 4.541]], "Sn": [[8.748, 7.055, 6.458], [1.184, 6.051, 5.554], [3.541, 5.294, 2.383], [9.189, 1.26, 3.844], [6.535, 6.772, 9.536], [8.561, 9.341, 9.206], [0.114, 1.052, 8.822], [1.119, 1.273, 5.897], [8.345, 3.518, 10.016], [3.457, 8.233, 4.925], [3.879, 3.448, 5.611]], "Zn": [[4.364, 0.292, 4.195], [4.408, 8.607, 1.44], [1.644, 0.139, 2.774], [4.157, 0.775, 6.975], [1.895, 3.235, 0.369], [6.538, 2.071, 4.286], [10.436, 5.413, 1.186], [0.794, 8.635, 0.265], [6.015, 6.028, 4.722], [7.269, 4.424, 6.779], [5.701, 10.163, 9.672], [2.787, 6.258, 9.877], [6.95, 5.891, 1.839], [0.003, 9.233, 4.348], [6.598, 1.107, 1.297], [4.29, 5.884, 7.192], [8.999, 4.441, 4.102], [3.914, 2.323, 2.285], [1.125, 8.615, 7.739], [9.456, 0.587, 0.974], [6.396, 2.066, 8.326], [1.242, 3.497, 3.297], [10.071, 6.669, 9.187], [6.759, 9.088, 4.088], [5.784, 8.857, 6.893], [2.881, 0.422, 0.28], [0.409, 4.258, 8.207], [1.841, 7.698, 2.403], [7.635, 8.532, 1.247], [9.445, 6.996, 3.138], [8.292, 10.475, 6.326], [2.96, 2.976, 8.581], [5.298, 3.839, 10.242]]}}, "run_times": ["r²SCAN response to a field in our DFT code, 4 runs (99 atoms): 28 to 35 s each on one H100."]}